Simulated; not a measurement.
{"formula": "Li2CoAgH6", "space_group": "P-3m1", "property": "electric field gradients and quadrupole couplings", "method": {"name": "r²SCAN", "program": "dft", "known_error": "In our tests on 74 crystals, 83 quadrupole couplings of various elements lay typically 10% from the measured ones, and within 25% four times in five, though small ones can be far off."}, "notes": ["The gradients are for atoms at rest. Vzz is the tensor's principal value of largest size. A coupling is the size of eQVzz/h, for the isotope's tabulated quadrupole moment Q (Stone, IAEA, INDC(NDS)-0833, 2021).", "Our tests had no ²H.", "The remaining notes are on the crystal's structure and ground state.", "The gap in r²SCAN is typically 20 to 30% too narrow, by our tests.", "r²SCAN puts the magnetic metals Cr, Fe and Co too low in energy beside many of their compounds, so this crystal's energy above the hull may be too high."], "values": {"sites": {"Li": {"Vzz_1e21_V_per_m2": 0.172, "asymmetry": 0.0, "isotope": "7Li", "quadrupole_coupling_size_MHz": 0.167, "highest_NQR_line_MHz": 0.083}, "Co": {"Vzz_1e21_V_per_m2": 3.91, "asymmetry": 0.0, "Vzz_axis": "along c", "isotope": "59Co", "quadrupole_coupling_size_MHz": 39.7, "highest_NQR_line_MHz": 8.51}, "Ag": {"Vzz_1e21_V_per_m2": -20.4, "asymmetry": 0.0}, "H": {"Vzz_1e21_V_per_m2": 0.97, "asymmetry": 0.25, "isotope": "2H", "quadrupole_coupling_size_MHz": 0.067, "highest_NQR_line_MHz": 0.055}}}, "structure": {"cell": {"a": 4.585, "c": 5.117}, "sites": [["Li", "2d", "1/3", "2/3", 0.1074], ["Co", "1a", 0, 0, 0], ["Ag", "1b", 0, 0, 0.5], ["H", "6i", 0.1585, 0.8415, 0.8301]], "relaxed_in": "r²SCAN", "starting_structure": "a calculated one from the Alexandria database"}, "ground_state": {"method": "r²SCAN", "program": "dft", "energy_above_hull_meV_per_atom": 60, "magnetic_order": "none"}, "notes_on_the_results": {"notes": ["By Löwdin's projections, Co's d orbitals hold 8.04 electrons, and dxy + dx²−y² − (dxz + dyz)/2 − dz² is +0.06, with z along the axis of Vzz. These counts move charge from anions to cations, so they compare only between sites with like neighbours, and to about 0.03 electron. A positive imbalance makes Vzz more positive, but uneven p orbitals, which aren't counted, often outweigh it."]}, "run_times": {"this_property": ["r²SCAN single point with electric field gradients (10 atoms, 486 k-points): 10 s on 4 vCPUs (Intel Xeon).", "r²SCAN single point (10 atoms, 486 k-points): 11 s on 4 vCPUs (Intel Xeon).", "Together these used 84 vCPU-seconds."]}}